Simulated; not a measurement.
{"formula": "CoPtTe4", "space_group": "P2/m", "property": "electric field gradients and quadrupole couplings", "method": {"name": "r²SCAN+rVV10", "program": "dft", "known_error": "These runs use's own PAW data, which differ from the ground state's."}, "notes": ["The gradients are for atoms at rest. Vzz is the tensor's principal value of largest size. A coupling is the size of eQVzz/h, for the isotope's tabulated quadrupole moment Q (Stone, IAEA, INDC(NDS)-0833, 2021). A site's number counts its element's sites in the structure's order.", "Spin–orbit coupling is left out, which can move the gradients at and beside Pt and Te. In our tests it moved some heavy elements' by next to nothing, and Bi's in Bi₂Se₃ by over half.", "We haven't compared a gradient at Pt with measurement, so the known error doesn't cover it."], "caution": "Some of these results are doubtful; see the notes after them.", "values": {"sites": {"Co": {"Vzz_1e21_V_per_m2": 2.16, "asymmetry": 0.73, "isotope": "59Co", "quadrupole_coupling_size_MHz": 22.0, "highest_NQR_line_MHz": 4.45}, "Pt": {"Vzz_1e21_V_per_m2": 7.39, "asymmetry": 0.5, "Vzz_axis": "along a"}, "Te1": {"Vzz_1e21_V_per_m2": -16.3, "asymmetry": 0.02}, "Te2": {"Vzz_1e21_V_per_m2": 16.7, "asymmetry": 0.73}}}, "structure": {"cell": {"a": 5.35, "b": 3.91, "c": 6.814, "beta": 90.34}, "sites": [["Co", "1a", 0, 0, 0], ["Pt", "1f", 0, 0.5, 0.5], ["Te", "2m", 0.2502, 0, 0.319], ["Te", "2n", 0.2424, 0.5, 0.8474]], "relaxed_in": "r²SCAN+rVV10", "starting_structure": "a calculated one from the Alexandria database"}, "ground_state": {"method": "r²SCAN+rVV10", "program": "dft", "energy_above_hull_meV_per_atom": 7, "magnetic_order": "none"}, "notes_on_the_results": {"notes": ["By Löwdin's projections in the DFT code, Pt's d orbitals hold 8.92 electrons, and dxy + dx²−y² − (dxz + dyz)/2 − dz² is −0.04, with z along the axis of Vzz. These counts move charge from anions to cations, so they compare only between sites with like neighbours, and to about 0.03 electron. A positive imbalance makes Vzz more positive, but uneven p orbitals, which aren't counted, often outweigh it.", "The gradient at Pt is what is left of large parts that cancel.", "At Co, Te1 and Te2, a coarser mesh of k-points may change the gradient by up to a quarter, or by 0.04 × 10²¹ V/m² where it is small."]}, "run_times": {"this_property": ["r²SCAN+rVV10 single point with electric field gradients (6 atoms, 2,688 k-points): 37 s on 16 vCPUs (Intel Xeon).", "r²SCAN+rVV10 single point with electric field gradients on a coarser k-mesh as a check (6 atoms, 1,296 k-points): 1.7 min on 4 vCPUs (Intel Xeon).", "r²SCAN+rVV10 single point (6 atoms, 630 k-points): 14 s on 16 vCPUs (AMD EPYC).", "Together these used 20 vCPU-minutes."]}}